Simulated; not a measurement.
{"formula": "YFeCo3B", "space_group": "P6/mmm", "property": "surface energy and work function", "of": {"face": "(1 0 -1 1)", "termination": "half a plane of Y, with Fe at 0.61 Å beneath it as cut"}, "method": {"name": "r²SCAN on a slab", "program": "dft", "known_error": "In our r²SCAN tests on four faces of Fe and Ni, work functions were 0.25 to 1.0 eV too low, and Fe's mean surface energy matched measurement; other magnets' are untested."}, "notes": ["The slab was started in the crystal's magnetic order, and no other was tried at the face.", "The surface stress is rough: in our test on one face of a metal, it went from 0.8 to 1.9 N/m with the mesh and the thickness.", "The moments are sizes, for each element's outermost atoms, however deep those lie. Each is within a sphere whose radius is about 0.4 of its atom's shortest bond, so a change in that bond at the face changes the value by that alone.", "The cut leaves half of one plane on each side, and a face that ends in a whole plane can have very different values.", "The slab is bare and stoichiometric. A learned potential (PET-OMat) chose its cut and starting positions, from which r²SCAN relaxed it. A reconstruction may have been missed, and no other thickness was tried.", "The remaining notes are on the crystal's structure and ground state.", "r²SCAN puts the magnetic metals Cr, Fe and Co too low in energy beside many of their compounds, so one that has been made can seem unstable, most of all where that element is among its competing phases.", "r²SCAN can give a metal moments that are too large, or that the real one lacks, and can choose the wrong order."], "values": {"surface_energy_J_per_m2": 2.2, "work_function_eV": 3.61, "tensile_surface_stress_averaged_over_directions_N_per_m": 0.9, "outer_atoms_move_out_from_slab_middle_A": {"Y": -0.05}, "moment_within_spheres_of_topmost_atoms_μB": {"Fe": 3.03, "Co": 1.76}, "their_moment_within_spheres_in_the_crystal_μB": {"Fe": 2.94, "Co": 1.41}}, "structure": {"cell": {"a": 5.061, "c": 6.804}, "sites": [["Y", "1a", 0, 0, 0], ["Y", "1b", 0, 0, 0.5], ["Fe", "2c", "1/3", "2/3", 0], ["Co", "6i", 0.5, 0, 0.2869], ["B", "2d", "1/3", "2/3", 0.5]], "relaxed_in": "r²SCAN", "starting_structure": "a calculated one from the Materials Project", "slab": {"atoms": 72, "thickness_A": 11.1, "surface_cell": {"a": 5.06, "b": 16.19, "gamma": 90.0}}}, "ground_state": {"method": "r²SCAN", "program": "dft", "energy_above_hull_meV_per_atom": 74, "magnetic_order": "antiferromagnetic"}, "notes_on_the_results": {"notes": ["The cut breaks 24.4 Y–Co (2.92 to 3.20 Å), 9.8 Co–Co (2.53 Å), 9.8 Fe–Co (2.44 Å), 7.3 Y–B (2.92 Å), 4.9 Co–B (2.06 Å), 4.9 Fe–Fe (2.92 Å), 4.9 Y–Fe (2.92 Å) and 2.4 Y–Y (3.40 Å) bonds per nm², for the two new faces together.", "Another cut of this face gives 2.21 J/m², as the mean of its two sides."]}, "run_times": {"this_property": ["The learned potential PET-OMat, first guess at the structure, which DFT may not use (24 atoms): 11 s on 4 vCPUs (AMD EPYC).", "The learned potential PET-OMat, screening and relaxations of candidate slabs, 3 runs (at most 96 atoms): from 60 s (1 face) to 2.3 min (5 faces) on 16 vCPUs (AMD EPYC), summing to 4.4 min.", "r²SCAN relaxation in a fixed cell, 4 runs (spin-polarised, cell with vacuum): from 30 s (24 atoms, 64 k-points, 4 steps) to 8.2 min (72 atoms, 24 k-points, 6 steps) on 16 vCPUs (AMD EPYC), summing to 18 min.", "r²SCAN single point, 7 runs (spin-polarised): from 35 s (24 atoms, 605 k-points) to 9.4 min (72 atoms, 44 k-points, cell with vacuum) on 16 vCPUs (AMD EPYC), summing to 25 min.", "Together these used 13 vCPU-hours.", "These runs were for 4 cuts of its faces together."]}}